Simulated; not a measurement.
{"formula": "Ba2(BO3)Br", "space_group": "P-3m1", "property": "Raman spectrum", "method": {"name": "harmonic modes at Γ, from force constants, Born charges and Raman tensors by perturbation theory in r²SCAN, with Placzek's formula for a powder's areas at 532 nm and 300 K, off resonance", "program": "The DFT code, with our own scripts for the modes, their symmetries and their areas", "known_error": "In our tests on 40 insulators, half of 110 measured Raman lines were met within 1.4%, and nine in ten within 7%; the line of largest area was the one that is measured strongest in 8 of 10 crystals (whose spectra we took from memory), and no efficiency was set against a measured one."}, "notes": ["Strongest means of largest area. Widths aren't calculated, and a narrow line may stand taller.", "Only a few kinds of bond are examined in naming a mode's motion, so it may also stretch others.", "The remaining notes are on the crystal's structure and ground state.", "The gap in r²SCAN is typically 20 to 30% too narrow, by our tests."], "caution": "Some of these results are doubtful; see the notes after them.", "values": {"lines_allowed_by_symmetry": 13, "strongest_line_cm-1": 100, "strongest_line_percent_of_area": 20, "strongest_line_efficiency_1e-9_per_cm_per_sr": 36, "total_efficiency_1e-9_per_cm_per_sr": 180, "lines": [{"frequency_cm-1": 50, "symmetry": "Eg", "area_percent_of_strongest": 79, "kinetic_energy_and_motion": "Ba 60%, Br 32%"}, {"frequency_cm-1": 89, "symmetry": "A1g", "area_percent_of_strongest": 28, "kinetic_energy_and_motion": "Ba 49%, Br 49%"}, {"frequency_cm-1": 100, "symmetry": "Eg", "area_percent_of_strongest": 100, "kinetic_energy_and_motion": "Br 53%, Ba 34%"}, {"frequency_cm-1": 105, "symmetry": "A1g", "area_percent_of_strongest": 32, "kinetic_energy_and_motion": "Ba 70%, Br 30%"}, {"frequency_cm-1": 112, "symmetry": "A1g", "area_percent_of_strongest": 8, "kinetic_energy_and_motion": "Ba 69%, Br 21%"}, {"frequency_cm-1": 118, "symmetry": "Eg", "area_percent_of_strongest": 32, "kinetic_energy_and_motion": "Ba 79%"}, {"frequency_cm-1": 151, "symmetry": "Eg", "area_percent_of_strongest": 88, "kinetic_energy_and_motion": "O 69%, Ba 23%"}, {"frequency_cm-1": 225, "symmetry": "Eg", "area_percent_of_strongest": 89, "kinetic_energy_and_motion": "O 91%; turns BO₃ groups"}, {"frequency_cm-1": 298, "symmetry": "A1g", "area_percent_of_strongest": 8, "kinetic_energy_and_motion": "O 68%, B 20%; shifts BO₃ groups"}, {"frequency_cm-1": 566, "symmetry": "Eg", "area_percent_of_strongest": 10, "kinetic_energy_and_motion": "O 91%; bends BO₃ groups"}, {"frequency_cm-1": 768, "symmetry": "A1g", "area_percent_of_strongest": 2, "kinetic_energy_and_motion": "B 77%, O 23%; bends BO₃ groups"}, {"frequency_cm-1": 915, "symmetry": "A1g", "area_percent_of_strongest": 9, "kinetic_energy_and_motion": "O 100%; stretches B–O symmetrically"}, {"frequency_cm-1": 1194, "symmetry": "Eg", "area_percent_of_strongest": 14, "kinetic_energy_and_motion": "B 76%, O 24%; stretches B–O antisymmetrically"}], "optical_modes_by_where_symmetry_allows_them": {"Raman": "6A1g + 7Eg", "infrared": "5A2u + 6Eu", "neither Raman nor infrared": "A1u + A2g"}, "mean_electronic_permittivity": 3.08}, "structure": {"cell": {"a": 5.527, "c": 11.089}, "sites": [["Ba", "2d", "1/3", "2/3", 0.0733], ["Ba", "2d", "1/3", "2/3", 0.7019], ["B", "2c", 0, 0, 0.1322], ["O", "6i", 0.1449, 0.8551, 0.8681], ["Br", "2d", "1/3", "2/3", 0.3874]], "relaxed_in": "r²SCAN", "starting_structure": "a calculated one from the Open Quantum Materials Database"}, "ground_state": {"method": "r²SCAN", "program": "dft", "energy_above_hull_meV_per_atom": 0, "magnetic_order": "none"}, "notes_on_the_results": {"notes": ["The line at 225 cm⁻¹ is 89% as strong as the strongest, so a small error could make them change places.", "For the three strongest lines, the sites with at least 15% of the kinetic energy are: Br (53%) and Ba1 (26%) in the Eg line at 100 cm⁻¹; O (91%) in the Eg line at 225 cm⁻¹; O (69%) and Ba1 (22%) in the Eg line at 151 cm⁻¹. An element's sites are numbered in the structure's order.", "A separate calculation of its harmonic spectrum, by frozen waves, found no imaginary mode at its own wavevectors."]}, "run_times": {"this_property": ["r²SCAN DFPT Γ-point phonons, permittivity and Born charges with their ground state (14 atoms, 36 k-points, further k-points of its own for the field's response): 22 s on 16 vCPUs (AMD EPYC).", "r²SCAN DFPT Raman tensors and χ⁽²⁾ with their ground state (14 atoms, 18 k-points, 32-point k-mesh for the density and further k-points of its own for the field's response): 31 s on 16 vCPUs (Intel Xeon).", "Together these used 14 vCPU-minutes."]}}